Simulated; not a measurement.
{"step": "SiCl4* → SiCl3* + Cl*", "face": "Ru(0001)", "about": "Part of a network of reactions for the thermal atomic layer deposition of Ru on itself. The slab was cut from the crystal at rev-vdW-DF2's lattice (a = 2.711, c = 4.276 Å), and is 6.4 Å thick, with its lowest 50% of atoms held. In rev-vdW-DF2's tests of this slab with Cl, CO and an adatom, a finer k-mesh than the energies' moved an energy of adsorption by up to 0.01 eV (0.5%), a wider cell (where the site was the same) by 0.01 eV (0.6%), and more held layers by 0.07 eV (3.3%), where the percentages are of those energies' mean size.", "method": "Plane-wave PAW DFT in our DFT code. rev-vdW-DF2 made the structures and vibrations, from starts that learned potentials proposed, and r²SCAN+rVV10, optB88-vdW and RPBE are single points on those structures. optB88-vdW is close kin to rev-vdW-DF2, so their agreement shows little, and RPBE has no dispersion, so it binds large fragments too weakly. A star marks what is adsorbed. Each fragment is alone in its cell on a clean face, where a film that grows is crowded and rough. Energies are electronic, with no zero-point energy unless they say so. The slab is Ru64, with its lowest 32 atoms held, in a cell of 1.02 nm² by 25 Å, with a dipole correction. Its k-mesh is 2×2 shifted for structures and 3×3 shifted for energies, which are extrapolated from a Gaussian smearing of 0.2 eV. Each energy had a search for lower electronic states. rev-vdW-DF2's also tested for a magnet, and the other methods have spin only where it found one. Wavenumbers are with the slab held still, so by the reduced mass the stretch of a bond to one of its atoms is too low, by up to about half where that atom is much the lighter. Reactants and products are each at their lowest found, and apart, from runs that aren't among those timed here. For a metal complex that any cycle doses, a whole silane, H2, O2, O3 and N2O, that is only among the forms in which it lands from the gas. Free molecules and solids were relaxed in rev-vdW-DF2 too, in cells and meshes of their own, and each method has one cutoff for them and the slab. Atoms count as bonded within 1.22 times the sum of their covalent radii plus 0.1 Å, and hollows of different stacking aren't told apart.", "search": "The learned potential PET-MAD began 18 scans and 40 guesses with the bonds half made, and refined the lowest, which it also tried at 24 other places. Another learned potential climbed from 32 copies of the lowest tops. DFT tried 3 of the lowest paths, and a lower one may exist. Moves between sites and conformers are taken to be faster than the step. One calculator jumped between all these structures, which is the likely cause of any warning on its trajectory's energy.", "known_errors": ["Against 15 barriers of small molecules on Ru, Rh, Ir and NiAl, derived from measurements (three are those of functionals that match molecular beams, one of them RPBE), the mean absolute error was 0.41 eV (46% of the mean size) in rev-vdW-DF2, 0.50 (55%) in r²SCAN+rVV10, 0.35 (39%) in optB88-vdW and 0.16 (18%) in RPBE. On average rev-vdW-DF2 put the 7 from the gas 0.56 eV (77%) too low, the 5 splittings on the surface 0.29 eV (31%) too low and the 3 recombinations 0.28 eV (22%) too high. In rev-vdW-DF2, 29 differences between them of over 0.2 eV (0.87 on average) were 58% off, and 86% had the right sign. So rev-vdW-DF2 missed our pass mark (0.2 eV and 25%, with differences under 50% off and 85% right in sign). RPBE met it. Trends between faces are barely tested. No measured case had a halogen, a precursor or a large ligand, or was on Mo or a silicide.", "A random 162 steps were searched again on PET-MAD alone, about three times as hard and from another seed. In rev-vdW-DF2 its top was over 0.1 eV lower (about 14% of a typical barrier) in 24, and that much higher in 11. Only 10 of the lower ones were converged saddles that lead to the products, and those were at most 0.5 eV lower.", "As a test of the program alone, VASP made r²SCAN+rVV10 single points on the same structures for 1099 steps of smaller fragments without spin. Its barriers differed from our DFT code's by a mean 0.004 eV (0.6% of their mean size), and by at most 0.03."], "outcome": "The top is a saddle that was converged on DFT's forces, with a negative curvature along its mode. DFT relaxations from its two sides gave the structures before and after it. Those could stop at 0.05 eV/Å, so either may be a shelf and no true minimum.", "top_above_the_reactants_eV": {"rev-vdW-DF2": 0.3, "r²SCAN+rVV10": 0.52, "optB88-vdW": 0.32, "RPBE": 0.39, "range": "0.22 eV, 58% of their mean size (0.22 eV without RPBE)"}, "top_above_the_free_molecule_eV": {"rev-vdW-DF2": -0.31, "r²SCAN+rVV10": -0.34, "optB88-vdW": -0.32, "RPBE": 1.14, "range": "1.48 eV, 281% of their mean size (0.03 eV without RPBE)", "signs": "differ, but only by RPBE's"}, "reaction_energy_eV": {"rev-vdW-DF2": -2.45, "r²SCAN+rVV10": -2.58, "optB88-vdW": -2.32, "RPBE": -2.21, "range": "0.37 eV, 15% of their mean size (0.26 eV without RPBE)", "signs": "agree"}, "rates": {"about": "By transition-state theory, at kT/h over the highest in free energy of the top and the two sides, with no tunnelling, diffusion or count of equivalent paths. Where two fragments meet, a constant is per site, and is to be multiplied by both coverages. The adsorbate's atoms vibrate harmonically on a rigid slab, with imaginary modes and those under 50 cm⁻¹ raised to that, which understates the entropy of what is loosely bound.", "°C": [200, 300, 400], "forward": {"rev-vdW-DF2_zero_point_change_to_the_top_eV": -0.04, "rev-vdW-DF2_prefactor_over_the_top_at_300_°C_per_s": "8.4e+12", "log10_rate_constant_per_s": {"rev-vdW-DF2": [10.2, 10.7, 11.1], "r²SCAN+rVV10": [7.9, 8.8, 9.4], "optB88-vdW": [10.0, 10.5, 10.9], "RPBE": [9.2, 9.9, 10.4], "range": [2.3, 1.9, 1.7], "range_without_RPBE": [2.3, 1.9, 1.7]}}, "backward": {"rev-vdW-DF2_zero_point_change_to_the_top_eV": -0.03, "rev-vdW-DF2_prefactor_over_the_top_at_300_°C_per_s": "2.6e+13", "log10_rate_constant_per_s": {"rev-vdW-DF2": [-15.6, -10.5, -6.9], "r²SCAN+rVV10": [-19.3, -13.6, -9.5], "optB88-vdW": [-14.4, -9.5, -6.1], "RPBE": [-14.0, -9.2, -5.8], "range": [5.3, 4.4, 3.7], "range_without_RPBE": [4.9, 4.1, 3.4]}}, "from_the_gas": {"about": "Of an ideal gas that is trapped at every collision, and then either leaves or takes this step, on 15 sites a nm².", "collisions_per_site_and_s_at_10_Pa": [6200.0, 5600.0, 5200.0], "log10_chance_per_collision": {"rev-vdW-DF2": [-0.2, -0.4, -0.6], "r²SCAN+rVV10": [-0.1, -0.3, -0.4], "optB88-vdW": [-0.2, -0.4, -0.5], "RPBE": [-15.3, -13.0, -11.3], "range": [15.2, 12.7, 10.9], "range_without_RPBE": [0.1, 0.1, 0.2]}}}, "in_rev-vdW-DF2": {"apart": {"SiCl4*": "Cl to 1 Ru (×3)", "Cl*": "Cl to 3 Ru", "SiCl3*": "Cl to 1 Ru (×2); Si to 1 Ru"}, "along_the_path": {"before": {"eV_against_the_top_on_the_structures_mesh": -0.31, "parting_Si2–Cl5_Å": 2.06, "bonded": "Cl to 1 Ru (×3)"}, "top": {"eV_against_the_top_on_the_structures_mesh": 0.0, "parting_Si2–Cl5_Å": 2.39, "bonded": "Cl to 1 Ru (×3)"}, "after": {"eV_against_the_top_on_the_structures_mesh": -0.79, "parting_Si2–Cl5_Å": 3.58, "bonded": "Cl to 1 Ru (×2); Cl to 3 Ru"}}, "at_the_top": {"bonds_to_the_slab_Å": {"Cl1–Ru(s)": [2.5], "Cl3–Ru(s)": [2.5], "Cl5–Ru(s)": [2.41]}, "own_bonds_Å": {"Cl1–Si2": 2.17, "Si2–Cl3": 2.17, "Si2–Cl4": 2.09, "Si2–Cl5": 2.39}, "bader_charge_e": -0.46, "bader_charges_e": {"Cl1": -0.65, "Si2": 2.02, "Cl3": -0.65, "Cl4": -0.68, "Cl5": -0.5}, "work_function_eV": {"clean": 5.3, "with_it": 4.9}, "d_band_centre_of_the_bonded_atoms_when_clean_eV": -1.46, "largest_move_of_a_slab_atom_Å": 0.05, "wavenumbers_cm-1": "156i 11 28 40 74 76 82 107 172 177 191 212 341 394 490", "structure_Å": "Cl1 0.00 0.00 2.51; Si2 -1.72 -0.92 3.47; Cl3 -1.70 -2.87 2.51; Cl4 -1.16 -1.25 5.46; Cl5 -3.53 0.15 2.33; Ru(s) -0.23 -0.19 0.03; Ru(s) -1.62 -2.59 0.03; Ru(s) -3.00 -0.19 0.00"}}, "notes": ["SiCl4* is taken as it lands from the gas, with no full bond from its Si to the slab. A form with one may be much lower, and may be the one in which it lands on another face.", "In RPBE the reactant lies above the free molecule at this structure, so that method's rates here mean little."], "run_times": ["a search for a fragment's poses with the learned potential PET-MAD (69 atoms): 398 s on 16 vCPUs (Intel Xeon).", "a search for a step's saddles with the learned potential PET-MAD (69 atoms): 860 s on 16 vCPUs (Intel Xeon).", "rev-vdW-DF2 search for a saddle and its ends in our DFT code, with the learned potential PET-MAD choosing the steps, 2 runs (69 atoms): 501 to 727 s each on 16 vCPUs (AMD EPYC).", "rev-vdW-DF2 relaxation of a slab in our DFT code (64 atoms): 29 s on 16 vCPUs (AMD EPYC).", "rev-vdW-DF2 single point on a slab in our DFT code, with a search for lower electronic states, 3 runs (64 to 69 atoms): 18 to 319 s each on 16 vCPUs (AMD EPYC).", "r²SCAN+rVV10 single point on a slab in our DFT code, with a search for lower electronic states, 2 runs (64 to 69 atoms): 115 to 141 s each on 16 vCPUs (AMD EPYC).", "optB88-vdW single point on a slab in our DFT code, with a search for lower electronic states, 2 runs (64 to 69 atoms): 35 to 45 s each on 16 vCPUs (AMD EPYC).", "RPBE single point on a slab in our DFT code, with a search for lower electronic states, 2 runs (64 to 69 atoms): 31 to 34 s each on 16 vCPUs (AMD EPYC).", "searches for saddles and their ends with a learned potential, and not DFT (69 atoms): 11 s on one shared H100.", "rev-vdW-DF2 force constants of an adsorbate by finite differences in our DFT code (69 atoms): 1,519 s on 16 vCPUs (Intel Xeon)."]}